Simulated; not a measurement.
{"formula": "ThFe2Al10", "space_group": "Cmcm", "property": "electric field gradients and quadrupole couplings", "method": {"name": "r²SCAN", "program": "dft", "known_error": "In our tests on 74 crystals, none a known magnet or with a U, 83 quadrupole couplings lay typically 10% from the measured ones, but small ones can be far off, and in four salts with nearly degenerate d orbitals Fe's Mössbauer splittings were mostly 1.6 to 3 times too large."}, "notes": ["The gradients are for atoms at rest. Vzz is the tensor's principal value of largest size. A coupling is the size of eQVzz/h, for the isotope's tabulated quadrupole moment Q (Stone, IAEA, INDC(NDS)-0833, 2021). A site's number counts its element's sites in the structure's order.", "Spin–orbit coupling is left out, which can move the gradients at and beside Th. In our tests it moved some heavy elements' by next to nothing, and Bi's in Bi₂Se₃ by over half.", "We haven't compared a gradient at Th with measurement, so the known error doesn't cover it.", "The gradients are those of the magnetic state, whose order, uneven filling of the orbitals or slight distortion can give a site a gradient or an asymmetry that the structure's symmetry forbids. Where it makes a site's atoms differ, the largest is given. An NQR line leaves out the hyperfine field of that order, which would split it.", "The remaining notes are on the crystal's structure and ground state.", "r²SCAN can give a metal moments that are too large, or that the real one lacks, and can choose the wrong order."], "caution": "Some of these results are doubtful; see the notes after them.", "structure": {"cell": {"a": 8.911, "b": 10.208, "c": 8.983}, "sites": [["Th", "4c", 0, 0.125, 0.25], ["Fe", "8d", 0.25, 0.25, 0], ["Al", "8e", 0.2283, 0, 0], ["Al", "8f", 0, 0.162, 0.5996], ["Al", "8f", 0, 0.3771, 0.0506], ["Al", "8g", 0.1484, 0.6291, 0.25], ["Al", "8g", 0.2303, 0.3628, 0.25]], "relaxed_in": "r²SCAN", "starting_structure": "a calculated one from the Materials Project"}, "values": {"sites": {"Th": {"Vzz_1e21_V_per_m2": 3.06, "asymmetry": 0.45, "isotope": "229Th", "quadrupole_coupling_size_MHz": 230, "highest_NQR_line_MHz": 66.5}, "Fe": {"Vzz_1e21_V_per_m2": -0.78, "asymmetry": 0.7}, "Al1": {"Vzz_1e21_V_per_m2": -2.92, "asymmetry": 0.11, "Vzz_axis": "along b (towards a neighbouring Fe)", "isotope": "27Al", "quadrupole_coupling_size_MHz": 10.3, "highest_NQR_line_MHz": 3.09}, "Al2": {"Vzz_1e21_V_per_m2": 2.18, "asymmetry": 0.15, "Vzz_axis": "at 84° to its shortest bond (to Fe)", "isotope": "27Al", "quadrupole_coupling_size_MHz": 7.72, "highest_NQR_line_MHz": 2.3}, "Al3": {"Vzz_1e21_V_per_m2": 2.77, "asymmetry": 0.0, "Vzz_axis": "at 44° to its shortest bond (to Al)", "isotope": "27Al", "quadrupole_coupling_size_MHz": 9.82, "highest_NQR_line_MHz": 2.94}, "Al4": {"Vzz_1e21_V_per_m2": -1.06, "asymmetry": 0.31, "Vzz_axis": "along a (towards a neighbouring Al)", "isotope": "27Al", "quadrupole_coupling_size_MHz": 3.77, "highest_NQR_line_MHz": 1.11}, "Al5": {"Vzz_1e21_V_per_m2": 2.31, "asymmetry": 0.62, "Vzz_axis": "at 84° to its shortest bond (to Fe)", "isotope": "27Al", "quadrupole_coupling_size_MHz": 8.2, "highest_NQR_line_MHz": 2.31}}}, "ground_state": {"method": "r²SCAN", "program": "dft", "energy_above_hull_meV_per_atom": 0, "magnetic_order": "antiferromagnetic"}, "notes_on_the_results": {"notes": ["By Löwdin's projections, Al1's p orbital along the axis of Vzz holds 0.82 electrons, and the two across it 0.67 each on average; Al3's p orbital along the axis of Vzz holds 0.63 electrons, and the two across it 0.77 each on average; Al5's p orbital along the axis of Vzz holds 0.66 electrons, and the two across it 0.79 each on average. These counts move charge from anions to cations, so they compare only between sites with like neighbours, and to about 0.03 electron. In our tests an imbalance of under 0.2 electron followed the gradient poorly.", "At Th and Fe, a coarser mesh of k-points may change the gradient by up to a quarter, or by 0.04 × 10²¹ V/m² where it is small."]}, "run_times": {"this_property": ["r²SCAN single point with electric field gradients, 2 runs (26 atoms, spin-polarised): 70 s (128 k-points) and 2.2 min (256 k-points) on 16 vCPUs (AMD EPYC).", "r²SCAN single point (26 atoms, 240 k-points, spin-polarised): 1.7 min on 16 vCPUs (AMD EPYC).", "Together these used 81 vCPU-minutes."]}}